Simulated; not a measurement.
{"material": "amorphous SiO₂/largely crystalline HfO₂ with an oxide layer of 75% Tl and 25% La", "family": "dipole layers between amorphous silica and largely crystalline hafnia", "design": {"dopant": "Tl", "codopant": "La", "share": 25}, "added_cations_1e14_per_cm2": {"La": 1.81, "Tl": 5.44}, "method": "Learned potentials made this structure. NEP89 quenched the two films, and PET-MAD relaxed them, and then, with every mass set to 25 u, melted the middle of the stack at 5000 K, held it at 3200 K for 4.5 ps, cooled it to 1400 K in 9 ps and then to 100 K, and relaxed it. r²SCAN at 500 eV (PAW, Γ point, dipole correction) then relaxed it for up to 12 steps, towards 0.12 eV/Å. Atoms tagged 0 stayed where the potentials put them, and those tagged 2 moved as one body. The undoped stacks' and crystalline oxides' values were calculated beforehand in the DFT code, with the same PAW files. A threshold shift is the vacuum step of a blank, which is the same stack with a layer of HfO₂, less this stack's.", "check_against_measurements": "This method missed its check: for six elements, differences between mean shifts were 0.32 V off, where 0.25 was allowed and predicting no change gives 0.44. That supports a large change's direction, and not its size. The other quantities are unchecked. No measured shift was compared for Tl.", "limits": "There is no silicon channel, gate metal or fixed charge, and the layer was put at the interface by hand. The potentials have no explicit long-range electrostatics. PET-MAD's energies favour large dipoles more than r²SCAN's do, so it probably exaggerates differences between layers. The slab's free faces can set its gap. The melt's height is fixed by an assumed volume for each oxide, which the added thickness mostly repeats.", "note": "This is one small glass. Its step scatters from glass to glass by 0.6 to 1.2 V, depending on the layer, so only the mean of many is a prediction. A state's shares are as the DFT code divides it among the atoms, and another division would give other shares.", "zero_of_the_shifts": "The blank only adds HfO₂ to HfO₂, which should shift nothing, yet its vacuum step lies 0.26 ± 0.05 V from that of the stack with no layer, for an unknown cause. So the zero of these shifts is unsure by about that much, and those from the blank were mostly more negative than the measured ones.", "threshold_shift_of_all_cells_V": {"mean": -1.09, "standard_error": 0.087, "cells": 125, "mean_from_the_stack_with_no_layer": -0.82}, "r2SCAN": {"vacuum_step_hafnia_less_silica_eV": -0.043, "slab_gap_eV": 3.411, "highest_filled_state_shares": {"O": 0.59, "Si": 0.01, "Hf": 0.02, "Tl": 0.37, "La": 0.0}, "lowest_empty_state_shares": {"O": 0.37, "Si": 0.02, "Hf": 0.07, "Tl": 0.4, "La": 0.15}, "threshold_shift_V": -1.34, "largest_force_left_eV_per_angstrom": 0.107, "dopants": {"La": {"effective_coordination_number": 4.99, "oxygen_bond_angstrom": 2.399, "share_of_its_oxygens_on_Si": 0.4, "share_of_its_oxygens_on_Hf": 0.8}, "Tl": {"effective_coordination_number": 4.15, "oxygen_bond_angstrom": 2.646, "share_of_its_oxygens_on_Si": 0.46, "share_of_its_oxygens_on_Hf": 0.62}}, "Si_O_Si_bridges": 43, "oxygens_on_one_Si": 10, "O_O_bonds": 0}, "structure_from_the_learned_potentials": {"cell_angstrom": [10.5, 10.5, 29.0], "elements": "O O O O O O O O Si O Si O O O Si O Si O O Si O Si O O Si Si Si O O O Si O O O Si O Si O O O Si O O O O O O O O Si Si Si Si O Si O O O O Si O O Si O Si O Si O O O Si Si Hf O O Hf Hf O O O O Hf O O O O O Hf O Hf O O O O Hf O O Hf O Hf O Hf O O O O O O Hf O O O O Hf Hf Hf O Hf O O Hf O O O Hf O Hf O O O Hf Hf O O Hf O Hf O O O Hf O Hf O O Tl Tl O Tl O Tl La O La Tl O Tl O", "tags": "00101010110110110010100000011110010101010110100010100010111100111010101121212222121221211112112121121212221122221211212211212212212211211112121111111111111111", "positions_angstrom": [[5.346, 7.885, 5.449], [6.791, 5.822, 5.85], [7.937, 10.02, 10.227], [0.037, 2.566, 6.665], [6.206, 5.55, 12.507], [3.437, 4.273, 8.084], [8.873, 5.51, 12.474], [1.665, 0.792, 5.697], [3.726, 9.388, 10.978], [6.933, 1.79, 10.31], [1.586, 2.216, 6.459], [7.613, 4.931, 10.199], [2.477, 8.502, 11.567], [2.336, 8.826, 7.195], [8.045, 0.967, 9.449], [1.541, 3.108, 9.747], [7.77, 0.373, 6.298], [4.191, 5.452, 5.825], [7.477, 3.264, 12.345], [1.474, 7.513, 7.672], [5.146, 1.987, 12.239], [8.383, 5.905, 6.119], [7.542, 0.557, 7.893], [5.347, 9.317, 7.645], [9.937, 8.491, 5.909], [5.214, 8.133, 8.76], [2.143, 9.734, 5.834], [10.441, 3.625, 11.659], [5.302, 9.516, 11.453], [3.914, 8.591, 9.566], [7.709, 9.647, 13.557], [5.153, 6.782, 7.845], [8.458, 3.424, 7.984], [2.608, 2.634, 12.445], [2.932, 2.97, 8.899], [3.208, 0.406, 11.119], [5.375, 6.476, 6.248], [4.43, 6.07, 19.326], [8.534, 5.994, 7.744], [3.128, 6.06, 11.565], [9.028, 3.075, 6.486], [7.332, 0.63, 12.809], [10.032, 4.57, 9.388], [8.937, 9.77, 5.999], [0.554, 6.466, 11.439], [9.098, 7.178, 5.372], [3.725, 9.862, 5.393], [1.899, 6.135, 6.892], [9.515, 1.8, 9.754], [8.52, 4.809, 8.855], [6.819, 9.049, 10.954], [2.922, 4.879, 6.653], [5.168, 9.394, 6.017], [10.449, 7.977, 7.364], [5.292, 7.441, 19.038], [0.84, 8.941, 5.13], [6.465, 7.956, 9.779], [9.203, 9.67, 14.071], [6.033, 7.152, 17.59], [10.474, 3.162, 10.093], [6.382, 10.398, 5.584], [2.355, 1.893, 7.845], [2.005, 7.015, 10.913], [4.001, 2.579, 10.021], [6.732, 1.872, 11.948], [8.192, 1.866, 5.79], [3.69, 1.918, 11.53], [2.261, 3.598, 5.861], [1.728, 7.191, 9.27], [8.988, 4.465, 5.635], [10.463, 5.191, 12.253], [7.506, 4.843, 11.894], [3.965, 2.485, 23.445], [1.768, 7.814, 20.206], [2.676, 4.238, 23.815], [1.331, 3.0, 14.04], [1.3, 4.237, 22.345], [0.177, 9.488, 22.048], [7.957, 5.98, 21.854], [7.952, 9.482, 21.854], [4.392, 4.608, 15.866], [3.962, 9.485, 23.446], [9.35, 9.873, 17.933], [5.43, 5.986, 22.047], [5.116, 7.735, 23.866], [7.023, 4.32, 20.088], [2.704, 9.486, 21.862], [2.934, 3.537, 16.72], [1.619, 9.891, 18.052], [0.178, 4.108, 18.103], [4.186, 8.585, 18.708], [7.922, 7.734, 23.806], [6.825, 2.414, 18.076], [0.784, 3.843, 16.077], [1.299, 7.738, 22.347], [6.696, 9.75, 18.032], [2.671, 0.736, 23.816], [2.702, 9.535, 19.659], [8.606, 5.079, 17.892], [3.967, 5.985, 23.443], [9.269, 0.708, 20.078], [6.551, 4.237, 22.34], [6.368, 7.86, 20.169], [10.362, 7.738, 23.87], [5.118, 4.236, 23.867], [2.674, 7.738, 23.818], [4.434, 7.749, 15.16], [4.021, 0.679, 19.716], [9.21, 9.485, 23.438], [2.707, 5.989, 21.861], [0.18, 2.488, 22.049], [5.426, 9.488, 22.05], [8.938, 7.746, 19.64], [9.212, 2.487, 23.438], [5.549, 0.897, 18.381], [0.122, 0.737, 18.597], [5.113, 0.737, 23.869], [2.826, 2.348, 19.774], [7.92, 0.738, 23.803], [10.36, 0.736, 23.867], [5.601, 8.863, 16.346], [10.457, 1.742, 14.033], [7.923, 4.239, 23.816], [6.727, 0.791, 20.163], [6.543, 0.737, 22.337], [7.954, 2.494, 21.854], [8.066, 9.523, 19.572], [0.183, 5.988, 22.054], [10.365, 4.235, 23.869], [1.5, 0.773, 20.236], [1.297, 0.737, 22.345], [9.212, 5.984, 23.44], [9.664, 3.866, 20.031], [0.754, 4.974, 13.634], [6.546, 7.737, 22.337], [0.279, 5.914, 19.108], [2.347, 5.966, 19.617], [4.657, 0.084, 16.708], [2.728, 2.235, 15.25], [2.705, 2.483, 21.863], [8.829, 5.756, 19.842], [5.428, 2.488, 22.049], [8.161, 2.495, 19.693], [9.515, 2.342, 18.006], [1.569, 2.405, 18.198], [2.408, 10.207, 15.543], [0.149, 10.454, 12.339], [6.731, 9.362, 14.814], [8.945, 4.59, 15.237], [1.9, 4.134, 20.27], [4.905, 5.21, 10.184], [4.341, 6.002, 13.896], [2.211, 5.085, 17.809], [6.041, 4.63, 17.845], [8.633, 1.197, 15.608], [4.18, 2.904, 18.287], [10.254, 7.804, 17.151], [7.489, 8.553, 12.328]]}, "structure_after_r2SCAN": {"cell_angstrom": [10.5, 10.5, 29.0], "elements": "O O O O O O O O Si O Si O O O Si O Si O O Si O Si O O Si Si Si O O O Si O O O Si O Si O O O Si O O O O O O O O Si Si Si Si O Si O O O O Si O O Si O Si O Si O O O Si Si Hf O O Hf Hf O O O O Hf O O O O O Hf O Hf O O O O Hf O O Hf O Hf O Hf O O O O O O Hf O O O O Hf Hf Hf O Hf O O Hf O O O Hf O Hf O O O Hf Hf O O Hf O Hf O O O Hf O Hf O O Tl Tl O Tl O Tl La O La Tl O Tl O", "tags": "00101010110110110010100000011110010101010110100010100010111100111010101121212222121221211112112121121212221122221211212211212212212211211112121111111111111111", "positions_angstrom": [[5.346, 7.885, 5.449], [6.791, 5.822, 5.85], [7.947, 10.029, 10.172], [0.037, 2.566, 6.665], [6.264, 5.609, 12.438], [3.437, 4.273, 8.084], [8.926, 5.544, 12.449], [1.665, 0.792, 5.697], [3.773, 9.376, 10.994], [7.003, 1.844, 10.266], [1.586, 2.216, 6.459], [7.64, 4.946, 10.196], [2.504, 8.511, 11.574], [2.336, 8.826, 7.195], [8.082, 0.978, 9.422], [1.564, 3.144, 9.742], [7.77, 0.373, 6.298], [4.191, 5.452, 5.825], [7.533, 3.296, 12.332], [1.474, 7.513, 7.672], [5.25, 1.946, 12.188], [8.383, 5.905, 6.119], [7.542, 0.557, 7.893], [5.347, 9.317, 7.645], [9.937, 8.491, 5.909], [5.214, 8.133, 8.76], [2.143, 9.734, 5.834], [10.438, 3.631, 11.623], [5.352, 9.45, 11.47], [3.928, 8.598, 9.571], [7.944, 9.648, 13.396], [5.153, 6.782, 7.845], [8.458, 3.424, 7.984], [2.735, 2.745, 12.272], [2.932, 2.97, 8.899], [3.293, 0.399, 11.14], [5.375, 6.476, 6.248], [4.982, 6.156, 19.079], [8.534, 5.994, 7.744], [3.191, 6.093, 11.497], [9.028, 3.075, 6.486], [7.5, 0.635, 12.687], [10.047, 4.57, 9.348], [8.937, 9.77, 5.999], [0.59, 6.468, 11.377], [9.098, 7.178, 5.372], [3.725, 9.862, 5.393], [1.899, 6.135, 6.892], [9.563, 1.796, 9.695], [8.52, 4.809, 8.855], [6.868, 9.031, 10.908], [2.922, 4.879, 6.653], [5.168, 9.394, 6.017], [10.449, 7.977, 7.364], [5.846, 7.51, 18.769], [0.84, 8.941, 5.13], [6.488, 7.947, 9.738], [9.464, 9.647, 13.81], [6.57, 7.217, 17.322], [10.492, 3.17, 10.064], [6.382, 10.398, 5.584], [2.355, 1.893, 7.845], [2.041, 7.03, 10.889], [4.065, 2.513, 9.927], [6.84, 1.89, 11.908], [8.192, 1.866, 5.79], [3.806, 1.918, 11.463], [2.261, 3.598, 5.861], [1.756, 7.217, 9.253], [8.988, 4.465, 5.635], [10.506, 5.202, 12.207], [7.565, 4.873, 11.887], [4.544, 2.586, 23.148], [2.358, 7.92, 19.912], [3.255, 4.34, 23.518], [1.596, 3.071, 13.965], [1.879, 4.338, 22.048], [0.756, 9.589, 21.751], [8.536, 6.082, 21.557], [8.531, 9.583, 21.557], [4.89, 4.716, 15.652], [4.541, 9.586, 23.148], [9.858, 10.026, 17.583], [6.01, 6.087, 21.75], [5.695, 7.836, 23.569], [7.565, 4.416, 19.812], [3.283, 9.587, 21.565], [3.458, 3.585, 16.483], [2.156, 9.97, 17.758], [0.777, 4.219, 17.915], [4.75, 8.658, 18.378], [8.501, 7.835, 23.509], [7.4, 2.535, 17.793], [1.286, 3.955, 15.892], [1.878, 7.839, 22.05], [7.187, 9.864, 17.771], [3.25, 0.837, 23.519], [3.257, 9.634, 19.352], [9.154, 5.205, 17.646], [4.546, 6.086, 23.146], [9.846, 0.801, 19.78], [7.13, 4.338, 22.043], [6.927, 7.949, 19.878], [10.941, 7.839, 23.573], [5.697, 4.337, 23.57], [3.253, 7.84, 23.521], [4.602, 7.934, 15.123], [4.58, 0.761, 19.457], [9.789, 9.586, 23.14], [3.286, 6.09, 21.564], [0.759, 2.589, 21.752], [6.005, 9.589, 21.753], [9.509, 7.892, 19.331], [9.791, 2.588, 23.141], [6.094, 1.043, 18.125], [0.675, 0.841, 18.293], [5.692, 0.838, 23.572], [3.395, 2.426, 19.508], [8.499, 0.839, 23.506], [10.94, 0.838, 23.57], [5.914, 8.961, 16.236], [10.832, 1.707, 14.06], [8.502, 4.34, 23.518], [7.302, 0.918, 19.874], [7.122, 0.838, 22.04], [8.533, 2.596, 21.557], [8.612, 9.644, 19.259], [0.762, 6.09, 21.757], [10.944, 4.336, 23.572], [2.062, 0.861, 19.936], [1.876, 0.838, 22.048], [9.791, 6.086, 23.143], [10.211, 4.006, 19.783], [0.845, 5.0, 13.549], [7.125, 7.838, 22.04], [0.84, 6.058, 18.836], [2.902, 6.066, 19.342], [5.093, 0.26, 16.521], [3.185, 2.37, 14.968], [3.284, 2.584, 21.566], [9.39, 5.905, 19.559], [6.007, 2.589, 21.752], [8.729, 2.615, 19.415], [10.088, 2.472, 17.747], [2.152, 2.476, 17.919], [2.893, 10.321, 15.213], [0.326, 10.617, 12.165], [7.01, 9.37, 14.67], [9.24, 4.461, 15.2], [2.406, 4.216, 19.944], [4.938, 5.148, 10.18], [4.479, 6.162, 13.866], [2.778, 5.171, 17.541], [6.564, 4.724, 17.603], [8.902, 1.079, 15.55], [4.752, 2.994, 18.035], [10.795, 7.923, 16.818], [7.614, 8.522, 12.224]]}, "run_times": ["melt and quench of 2 cells with the learned potential PET-MAD, 64 runs (158 atoms): 2,806 to 4,915 s each on 4 vCPUs (AMD EPYC, Intel Xeon).", "r²SCAN relaxation, 125 runs (158 atoms): 82 to 870 s each on 16 vCPUs (AMD EPYC, Intel Xeon).", "HSE06 single point, 4 runs (158 atoms): 416 to 994 s each on 16 vCPUs (AMD EPYC, Intel Xeon)."]}